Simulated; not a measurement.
{"formula": "CaCuAg2Al2", "space_group": "Cmmm", "property": "optical response and colour of a metal", "method": {"name": "r²SCAN", "program": "dft", "known_error": "In our tests on 21 metals, its reflectance near 633 nm missed the measured one by 4 percentage points in the median, but by 19 to 28 in copper, TiN and AuAl₂, and in an earlier test by 38 in VN."}, "notes": ["The spectrum is that of independent particles, without local fields or spin–orbit coupling. The free electrons' damping isn't calculated, but taken as 0.1 eV. The transitions between bands are smeared by 0.1 eV, and their lifetimes, which would smooth peaks and dips, are left out.", "A reflectance is a flat surface's at normal incidence, and the colour is that of its mirror reflection in daylight. They and ε are means over polarisations. The film is free-standing and has that mean ε, and the sunlight is AM1.5G. The sphere is far smaller than the wavelength, and a value for a range is a mean over photon energy. The dip is the lowest clear local minimum from 390 to 750 nm, and its place is only rough.", "r²SCAN puts the filled d bands of Ag too high, so any transitions from them begin too low, in a true metal by some tenths of an eV.", "The lowest plasmon is taken as the first energy at which ε₁ rises through zero with an ε₂ under 2, or under 5 if that zero is sharp. The strongest peak of energy loss can lie far higher. Over 8 eV ε₁ often grazes zero, so the plasmon can be many eV wide, and another zero could have counted. Its energy hasn't been tested against measurement."], "structure": {"cell": {"a": 5.768, "b": 9.192, "c": 4.171}, "sites": [["Ca", "2a", 0, 0, 0], ["Cu", "2c", 0.5, 0, 0.5], ["Ag", "4f", 0.25, 0.25, 0.5], ["Al", "4i", 0, 0.3505, 0]], "relaxed_in": "r²SCAN", "starting_structure": "a calculated one from the Open Quantum Materials Database"}, "values": {"unscreened_plasma_energy_of_free_electrons_eV": 5.33, "least_unscreened_plasma_energy_over_polarisations_eV": 4.18, "polarisation_of_plasmon_and_onset": "along c", "lowest_plasmon_eV": 12.06, "interband_onset_eV": null, "reflectance_percent": {"450 nm": 53, "550 nm": 57, "633 nm": 59, "650 nm": 61}, "permittivity_at_633_nm": {"ε1": -6.4, "ε2": 12}, "dip_in_reflectance": {"wavelength_nm": 580, "reflectance_percent": 56}, "interband_ε2": {"0.5 eV": 55, "0.75 eV": 49, "1 eV": 42, "1.25 eV": 21, "1.5 eV": 13, "2 eV": 12, "3 eV": 7.4, "5 eV": 5.6}, "plasmonic_quality_−ε1/ε2_at_633_nm": 0.53, "colour_CIELAB": {"L*": 80, "a*": -2, "b*": 3, "C*": 4}, "sunlight_absorbed_by_an_opaque_piece_percent": 33, "daylight_through_a_10_nm_film_percent": 32, "width_of_hyperbolic_range_eV": 0.0, "absorption_of_a_small_sphere_in_water_um2_per_um3": {"400 to 700 nm": 25, "700 to 1350 nm": 5.0}, "mean_interband_ε2_from_800_to_2500_nm": 35}, "ground_state": {"method": "r²SCAN", "program": "dft", "energy_above_hull_meV_per_atom": 39, "magnetic_order": "none"}, "notes_on_the_results": {"notes": ["The free electrons' plasma energy is 5.33 eV (4.2 along a, 5.0 along b and 6.5 along c). The plasmon is given for light polarised along c, where the crystal conducts best. With the transitions between bands, the lowest plasmon lies at 12.06 eV, where that polarisation's ε₁ rises through zero and ε₂, with the free electrons' part, is 0.99.", "Up to 8 eV, the mean ε₂ of the transitions between bands has a local peak of 8.9 at 3.3 eV. For light polarised along c, the ε₂ of the transitions between bands is already over 1 at 0.3 eV, the lowest energy that is looked at, so no onset is given. A clear window, in which it stays under 1 just above the plasmon, is looked for only where the plasmon lies under 5 eV.", "At 633 nm, by axis, ε is −2.9 + 12i along a, −9.8 + 9.6i along b and −6.4 + 15i along c. Depending on the polarisation, it reflects 51% along a, 68% along b and 59% along c, a contrast of 17 points.", "The absorption of a small sphere of it in water has no strong, clear peak between 0.5 and 5 eV, but rises to 89 μm² per μm³ by 5 eV. The sphere's plasmon needs ε₁ near −3.5 and a small ε₂.", "From 2.68 eV to 3.23 eV, ε₁ is negative for one polarisation and positive for another. But to count as hyperbolic it has to be larger in size than ε₂ in both, and no such range is 0.05 eV wide. Within that stretch it comes nearest at 2.96 eV, where ε is 2.7 + 10i along a, −1.8 + 6.4i along b and −6.2 + 5.0i along c."]}, "run_times": {"this_property": ["r²SCAN single point with independent-particle optics (6 atoms, 576 k-points, 144-point k-mesh for the optics, 75 bands, k·p interpolation between the k-points): 39 s on 4 vCPUs (AMD EPYC)."]}}